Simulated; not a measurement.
{"formula": "Y2(CO3)2(C2O4)·2H2O", "space_group": "Cmcm", "property": "orbital make-up of the electronic states", "method": {"name": "r²SCAN+rVV10, with Löwdin's projections of the states", "program": "our DFT code", "known_error": "In our tests on 61 crystals, our DFT code and VASP agreed within 0.05 eV on a centre and 1 point on a share nine times in ten, but another choice of orbitals often changes a share by 10 to 60% of itself, and typically moves a centre by 0.1 eV, or by 0.3 for an early metal's d and 0.7 for a metal's p."}, "notes": ["Our DFT code projects the states on free atoms' orbitals, made orthogonal by Löwdin's method, and our own script averages over energy, so counts and shares are approximate.", "A shell's centre is the mean energy of the middle 80% of its filled states, over all its element's atoms, and its marks are the means around their 10% and 90% points. Its count includes its share of the bonds, so a formally empty shell has one too.", "What a shell has below the lowest energy that is counted, as in the 2s bands of N, O and F, is left out, so its count can be short.", "Energies are from the valence-band top, and states are counted down to −12 eV. A shell may have gaps between its marks, so its centre is a mean and needn't be a level. Weight in a distant band can pull a mark far out, and the centre too.", "The shares of the highest filled and the lowest empty state are means over any states that are degenerate with them. Those within 0.3 eV can differ, since a flatter band nearby can outweigh that state.", "The rest of the states lies in shells that aren't named, such as most elements' outer s, or in no orbital, as between the atoms. Most metals' empty p shells aren't projected on, so their neighbours' counts and shares take in part of that weight.", "The d shell of Y is wide enough to take in part of the neighbours' states, so its weight in the filled states can be too high.", "The remaining notes are on the crystal's structure and ground state.", "The gap in r²SCAN+rVV10 is typically 20 to 30% too narrow, by our tests."], "structure": {"cell": {"a": 14.932, "b": 7.771, "c": 9.49}, "sites": [["Y", "8e", 0.2076, 0, 0], ["H", "16h", 0.1001, 0.3954, 0.0042], ["C", "8f", 0, 0.099, 0.0069], ["C", "8g", 0.2241, 0.8071, 0.25], ["O", "8e", 0.3638, 0, 0], ["O", "8g", 0.1784, 0.9485, 0.25], ["O", "16h", 0.075, 0.171, 0.0118], ["O", "16h", 0.2468, 0.2548, 0.6309]], "relaxed_in": "r²SCAN+rVV10", "starting_structure": "a calculated one from the Materials Project"}, "values": {"filled_shells": {"Y 4d": {"electrons_per_atom": 1.1, "centre_eV": -3.45, "lower_mark_eV": -7.1, "upper_mark_eV": -0.7}, "H 1s": {"electrons_per_atom": 0.4, "centre_eV": -6.94, "lower_mark_eV": -8.1, "upper_mark_eV": -3.7}, "C 2p": {"electrons_per_atom": 1.6, "centre_eV": -5.72, "lower_mark_eV": -9.5, "upper_mark_eV": -3.4}, "O 2p": {"electrons_per_atom": 4.8, "centre_eV": -2.98, "lower_mark_eV": -7.0, "upper_mark_eV": -0.5}}, "shares_within_0.3_eV_of_the_valence_band_top_percent": {"O 2p": 93, "Y 4d": 4, "C 2p": 1, "the rest": 2}, "shares_within_0.3_eV_of_the_conduction_band_bottom_percent": {"C 2p": 47, "O 2p": 46, "Y 4d": 3, "the rest": 4}, "shares_of_the_highest_filled_state_percent": {"O 2p": 97, "Y 4d": 2, "the rest": 1}, "shares_of_the_lowest_empty_state_percent": {"O 2p": 46, "C 2p": 45, "Y 4d": 3, "the rest": 6}}, "ground_state": {"method": "r²SCAN+rVV10", "program": "our DFT code", "energy_above_hull_meV_per_atom": 4, "magnetic_order": "none"}, "notes_on_the_results": {"notes": ["The remaining notes are on the crystal's structure and ground state.", "The crystal's relaxation began in space group C222_1 with 44 atoms in the primitive cell, and ended within 0.03 Å of the higher symmetry of space group Cmcm."]}, "run_times": {"this_property": ["Our DFT code, r²SCAN+rVV10 single point with density of states (44 atoms, 48 k-points, 384-point k-mesh for the density of states): 57 s on 16 vCPUs (AMD EPYC)."]}}